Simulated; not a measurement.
{"formula": "MgPd2PtO6", "space_group": "Cmmm", "property": "band gap", "method": {"name": "HSE06, without phonons or spin–orbit coupling, but for the values that name the coupling", "program": "dft", "known_error": "We have no test on such crystals, and in our tests on nine compounds of Pd, Pt or Ir without moments, none an oxide, fluoride or chloride, HSE06 missed the measured gap by 0.3 eV on average, either way."}, "notes": ["The change that spin–orbit coupling makes to the gap is from HSE06 made self-consistent with it.", "Coordinates of k are in the reciprocal axes of the conventional cell."], "caution": "Some of these results are doubtful; see the notes after them.", "values": {"band_gap_eV": 0.48, "gap_type": "direct", "valence_top_at": "zone-boundary point k = (0, 0, 0.5)", "conduction_bottom_at": "zone-boundary point k = (0, 0, 0.5)", "least_direct_gap_eV": 0.48, "band_gap_with_spin_orbit_eV": 0.29, "least_direct_gap_with_spin_orbit_eV": 0.29}, "structure": {"cell": {"a": 7.094, "b": 9.887, "c": 3.153}, "sites": [["Mg", "2a", 0, 0, 0], ["Pd", "4f", 0.25, 0.25, 0.5], ["Pt", "2b", 0.5, 0, 0], ["O", "4j", 0, 0.149, 0.5], ["O", "8p", 0.2101, 0.3737, 0]], "relaxed_in": "r²SCAN", "starting_structure": "a calculated one from the Open Quantum Materials Database"}, "ground_state": {"method": "r²SCAN", "program": "dft", "energy_above_hull_meV_per_atom": 39, "band_gap_eV": 0.05, "band_gap_with_spin_orbit_eV": 0.0, "magnetic_order": "none"}, "notes_on_the_results": {"notes": ["In so narrow a gap the coupling may have inverted the bands, which this calculation doesn't check."]}, "run_times": {"this_property": ["HSE06 single point with band energies, 2 runs (10 atoms, 150 k-points): 25 s (bands at 5 k-points) and 31 s (bands at 4 k-points) on 16 vCPUs (AMD EPYC).", "HSE06 single point (10 atoms, 150 k-points): 41 s on 16 vCPUs (AMD EPYC).", "HSE06+SOC single point with band energies, 2 runs (10 atoms, 150 k-points): 2.2 min (bands at 2 k-points) and 3.0 min (bands at 4 k-points) on 16 vCPUs (AMD EPYC).", "Together these used 1.8 vCPU-hours."]}}